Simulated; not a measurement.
{"formula": "Cs2PdPo2", "space_group": "Immm", "property": "relaxed structure and formation energy", "method": {"name": "r²SCAN+rVV10", "program": "our DFT code", "known_error": "On compounds with a large volume per atom in our tests, it missed measured formation enthalpies by 0.06 eV per atom and volumes by 1.7% on average."}, "notes": ["A learned potential took the relaxation's first steps, and DFT finished it. No distortion of lower symmetry was looked for, except any that an order of spins or orbitals brings, so the crystal may be unstable against one.", "The values with spin–orbit coupling rest on a further run, with no atom moved. All the others leave it out. In our tests on six compounds, our DFT code and VASP differed by 0.01 eV per atom on average in the coupling's effect on the formation energy.", "The hull is built from a list of measured and predicted phases of these elements, in the same method. Most of those were relaxed by a learned potential and then loosely by DFT, which in a few left the potential's cell as it was.", "In our tests the cohesive energies of 22 transition metals missed by 0.4 eV per atom on average, and a compound carries its elements' errors in proportion.", "Without spin–orbit coupling, which lowers free atoms of Tl, Pb, Bi and Po, the cohesive energy is too high.", "The density takes Po's mass number as 209.", "Our list of phases has no other structure of this formula, so none was compared.", "Nearly all the compounds of Po from which the hull is built are copies of like elements' compounds, so a missing competing phase is likelier than usual.", "Polonium has no stable isotope, so this crystal is radioactive.", "Without spin–orbit coupling, the gap in r²SCAN+rVV10 of a compound of Pb, Bi or Po can be far wider than the real one, as it is in PbTe and Bi₂Te₃.", "With spin–orbit coupling a gap in r²SCAN+rVV10 is usually too narrow, so it needn't be nearer the real one than the gap without."], "caution": "Some of these results are doubtful; see the notes after them.", "values": {"formation_energy_eV_per_atom": -0.806, "energy_above_hull_meV_per_atom": 0, "cohesive_energy_eV_per_atom": 2.98, "band_gap_eV": 0.61, "gap_is_direct": false, "least_direct_gap_eV": 1.25, "density_g_per_cm3": 6.52, "volume_Å3_per_atom": 40.23, "magnetic_order": "none", "formation_energy_with_spin_orbit_eV_per_atom": -0.746, "band_gap_with_spin_orbit_eV": 0.13, "least_direct_gap_with_spin_orbit_eV": 1.04, "dimensions_of_bonding": 3, "is_polar": false, "nearest_neighbours_Å": {"Pd–Po": 2.75, "Cs–Po": 3.86}, "neighbours": {"Cs": "6 Po (2 at 3.86 and 4 at 3.94 Å), 2 Pd at 4.00 Å and 7 Cs (2 at 4.16, 1 at 4.60 and 4 at 4.85 Å) [2 more Pd at 4.82 Å]", "Pd": "4 Po at 2.75 Å and 4 Cs at 4.00 Å", "Po": "2 Pd at 2.75 Å (98° apart), 1 Po at 3.61 Å and 6 Cs (2 at 3.86 and 4 at 3.94 Å)"}, "lowest_mixture_of_other_formulas": [{"formula": "Cs5Po3", "space_group": "I4/m", "share_of_atoms": 0.48, "formation_energy_eV_per_atom": -1.105, "structure_is_by_analogy": true}, {"formula": "Cs2Pd3Po4", "space_group": "Fmmm", "share_of_atoms": 0.45, "formation_energy_eV_per_atom": -0.574, "structure_is_by_analogy": true}, {"formula": "Pd5Po2", "space_group": "C2/m", "share_of_atoms": 0.07, "formation_energy_eV_per_atom": -0.2, "structure_is_by_analogy": true}], "energy_above_that_mixture_meV_per_atom": -3}, "structure": {"cell": {"a": 4.159, "b": 8.468, "c": 11.422}, "sites": [["Cs", "4i", 0, 0, 0.2987], ["Pd", "2b", 0, 0.5, 0.5], ["Po", "4g", 0, 0.2129, 0]], "relaxed_in": "r²SCAN+rVV10", "before_relaxation": {"source": "a guess, made by putting other elements into another crystal's structure, with its cell estimated from like compounds, by learned potentials and a fit to DFT's volumes", "space_group": "Immm", "cell": {"a": 4.053, "b": 8.69, "c": 11.603}, "sites": [["Cs", "4i", 0, 0, 0.2956], ["Pd", "2b", 0, 0.5, 0.5], ["Po", "4g", 0, 0.2159, 0]]}}, "notes_on_the_results": {"notes": ["With a gap as narrow as this crystal's, r²SCAN+rVV10 can put the wrong valley lowest, as it does in Ge.", "The formation energy is relative to bcc Cs, fcc Pd (ferromagnetic in r²SCAN+rVV10, unlike the real metal; the moments lower that metal by about 10 meV per Pd atom) and simple cubic Po.", "The relaxed crystal is itself among the listed phases, one built by analogy with a form of Rb₂PdTe₂.", "No moments survive from a start with parallel spins.", "The band gap is indirect, from Γ to a point near k = (0.27, 0.5, 0). The least direct gap lies at a point near k = (0.25, 0.43, 0.04). Here k is in the reciprocal axes of the conventional cell."]}, "run_times": {"relaxation_and_ground_state": ["The learned potential PET-MAD, first guess at the structure, which DFT may not use (5 atoms): 14 s on 4 vCPUs (Intel Xeon).", "Our DFT code, r²SCAN+rVV10 single point, 3 runs (5 atoms): from 15 s (72 k-points) to 34 s (48 k-points, spin-polarised) on 4 vCPUs (Intel Xeon), summing to 81 s.", "Our DFT code, r²SCAN+rVV10 relaxation (5 atoms, 96 k-points, 17 steps): 2.7 min on 4 vCPUs (AMD EPYC).", "Our DFT code, r²SCAN+rVV10 relaxation (5 atoms, 288 k-points, 3 steps): 23 s on 16 vCPUs (Intel Xeon).", "Our DFT code, r²SCAN+rVV10 single point with band energies, 3 runs (5 atoms, 135 k-points): from 23 s (bands at 15 k-points) to 45 s (bands at 34 k-points) on 4 vCPUs (Intel Xeon), summing to 97 s.", "Our DFT code, r²SCAN+rVV10+SOC single point with band energies, 2 runs (5 atoms, 72 k-points): 30 s (bands at 13 k-points) and 3.0 min (with a search for the band edges over many further k-points) on 16 vCPUs (Intel Xeon).", "Together these used 86 vCPU-minutes."]}}